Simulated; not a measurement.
{"formula": "Ca7V3N9", "space_group": "P2_1/m", "property": "band gap", "method": {"name": "HSE06, without phonons or spin–orbit coupling, but for the values that name the coupling", "program": "dft", "known_error": "In our tests on 150 semiconductors to which it gave 1 to 4 eV, HSE06 missed the measured gap by 0.3 eV on average, and was up to about 1 eV too narrow in ionic ones."}, "notes": ["Coordinates of k are in the reciprocal axes of the conventional cell."], "values": {"band_gap_eV": 1.23, "gap_type": "direct", "valence_top_at": "Γ", "conduction_bottom_at": "Γ", "least_direct_gap_eV": 1.23, "band_gap_with_spin_orbit_eV": 1.23}, "structure": {"cell": {"a": 6.035, "b": 9.939, "c": 8.953, "beta": 91.46}, "sites": [["Ca", "2e", 0.0897, 0.25, 0.2059], ["Ca", "4f", 0.0693, 0.5836, 0.1698], ["Ca", "4f", 0.2476, 0.0807, 0.5116], ["Ca", "4f", 0.4221, 0.5678, 0.8378], ["V", "2e", 0.3271, 0.25, 0.9358], ["V", "2e", 0.546, 0.25, 0.72], ["V", "2e", 0.7192, 0.25, 0.4297], ["N", "2e", 0.2237, 0.25, 0.7307], ["N", "2e", 0.4595, 0.25, 0.3367], ["N", "2e", 0.6463, 0.25, 0.9307], ["N", "4f", 0.1249, 0.6076, 0.6529], ["N", "4f", 0.2321, 0.0955, 0.0214], ["N", "4f", 0.3649, 0.6048, 0.3752]], "relaxed_in": "r²SCAN", "starting_structure": "a calculated one from the Materials Project"}, "ground_state": {"method": "r²SCAN", "program": "dft", "energy_above_hull_meV_per_atom": 28, "band_gap_eV": 0.4, "magnetic_order": "none"}, "notes_on_the_results": {"notes": ["The conduction bands are as low at a point near k = (0.13, 0, 0.15), to within 0.01 eV.", "Spin–orbit coupling doesn't change the gap in r²SCAN on this structure, and so is taken not to change HSE06's."]}, "run_times": {"this_property": ["HSE06 single point with band energies (38 atoms, 45 k-points, bands at 11 k-points): 58 s on 32 vCPUs (AMD EPYC).", "r²SCAN+SOC single point with band energies (38 atoms, 36 k-points, with a search for the band edges over many further k-points): 59 s on 16 vCPUs (AMD EPYC).", "Together these used 47 vCPU-minutes.", "Of these, the runs added for a study of the band edges with spin–orbit coupling (methods run: r²SCAN+SOC) used 16 vCPU-minutes.", "A calculation may also rest on runs that weren't added for it."]}}